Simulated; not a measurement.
{"formula": "SrAg4F12", "space_group": "Im-3m", "property": "orbital make-up of the electronic states", "method": {"name": "r²SCAN, with Löwdin's projections of the states", "program": "our DFT code", "known_error": "In our tests on 61 crystals, our DFT code and VASP agreed within 0.05 eV on a centre and 1 point on a share nine times in ten, but another choice of orbitals often changes a share by 10 to 60% of itself, and typically moves a centre by 0.1 eV, or by 0.3 for an early metal's d and 0.7 for a metal's p."}, "notes": ["Our DFT code projects the states on free atoms' orbitals, made orthogonal by Löwdin's method, and our own script averages over energy, so counts and shares are approximate.", "A shell's centre is the mean energy of the middle 80% of its filled states, over all its element's atoms, and its marks are the means around their 10% and 90% points. Its count includes its share of the bonds, so a formally empty shell has one too.", "What a shell has below the lowest energy that is counted, as in the 2s bands of N, O and F, is left out, so its count can be short.", "Energies are from the Fermi level, and states are counted down to −12 eV. A shell may have gaps between its marks, so its centre is a mean and needn't be a level. Weight in a distant band can pull a mark far out, and the centre too.", "Densities of states are of both spins, and are converged to about 5%, except beside narrow peaks and in dips. Those at the Fermi level are averaged over about 0.1 eV, so beside a steep edge they take in its tail.", "The rest of the states lies in shells that aren't named, such as most elements' outer s, or in no orbital, as between the atoms. Most metals' empty p shells aren't projected on, so their neighbours' counts and shares take in part of that weight.", "The empty d shell of Sr is projected on for the shares, and not for the counts.", "The d shell of Sr is wide enough to take in part of the neighbours' states, so its weight at the Fermi level can be too high."], "caution": "The crystal's structure or ground state is in some doubt; see the notes after the results.", "structure": {"cell": {"a": 8.345}, "sites": [["Ag", "8c", 0.25, 0.25, 0.25], ["Sr", "2a", 0, 0, 0], ["F", "24h", 0, 0.2308, 0.2308]], "relaxed_in": "r²SCAN", "starting_structure": "a calculated one from the Alexandria database"}, "values": {"filled_shells": {"Ag 4d": {"electrons_per_atom": 9.1, "centre_eV": -3.26, "lower_mark_eV": -6.0, "upper_mark_eV": -1.2}, "F 2p": {"electrons_per_atom": 5.6, "centre_eV": -3.48, "lower_mark_eV": -5.9, "upper_mark_eV": -1.7}}, "states_at_the_fermi_level_per_eV_per_atom": 0.35, "mean_states_per_eV_per_atom_in_ranges_from_the_fermi_level": {"−1.5 to 0 eV": 0.32, "−0.3 to 0 eV": 0.29, "0 to 0.3 eV": 0.31, "0 to 1.5 eV": 0.24}, "shares_at_the_fermi_level_percent": {"Ag 4d": 53, "F 2p": 43, "the rest": 4}, "states_at_the_fermi_level_per_eV_per_atom_of_its_element": {"Ag 4d": 0.79, "Sr 4d": 0.007, "F 2p": 0.21}}, "ground_state": {"method": "r²SCAN", "program": "our DFT code", "energy_above_hull_meV_per_atom": 36, "magnetic_order": "none"}, "notes_on_the_results": {"notes": ["Within 1.5 eV of the Fermi level the density of states, per eV and atom and averaged over about 0.1 eV, is highest (0.54) at the lower end of that range. Within 1.5 eV of the Fermi level it is lowest (0.000) at the upper end of that range.", "The remaining notes are on the crystal's structure and ground state.", "The crystal's relaxation began in space group Im-3 with 17 atoms in the primitive cell, and ended within 0.03 Å of the higher symmetry of space group Im-3m.", "By the formula's charges, there are holes on its Ag or its anions, which r²SCAN may spread too far. So the real crystal may have moments or a gap, as most other salts with such holes do in our calculations."]}, "run_times": {"this_property": ["Our DFT code, r²SCAN single point with density of states, 2 runs (17 atoms, 6×6×6 k-mesh, 11×11×11 k-mesh for the density of states): 16 to 29 s each on 16 vCPUs.", "Of these, the runs added for the analysis of the shells (methods run: r²SCAN) used 4.3 vCPU-minutes.", "Of these, the runs added for the analysis of the Fermi level (methods run: r²SCAN) used 7.7 vCPU-minutes.", "A calculation may also rest on runs that weren't added for it."]}}